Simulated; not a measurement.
{"formula": "SrSnO3", "space_group": "Pnma", "property": "point defect", "of": {"defect": "Li on Sr's site"}, "method": {"name": "r²SCAN supercell at one k-point, searched from several starting structures in PBEsol, corrected for its size, and set against HSE06's band edges", "program": "VASP 6.6.1, with our DFT code for the band edges and the permittivity, and pydefect 0.10.1 for the correction", "known_error": "Twenty-four acceptors' levels were 0.26 eV from measured ones on average, and mostly too deep, and localised holes were up to 0.8 eV too deep; formation energies were 0.5 eV off for Schottky and Frenkel pairs, nearly all in halides, and a like calculation of neutral oxygen vacancies was 0.8 eV off."}, "notes": ["Charges from +1 to −1 were calculated, in a supercell of 80 atoms whose images lie 11.4 Å apart. There, at one mean-value k-point, away from Γ, VASP relaxed eight defect structures with PBEsol, and then, with r²SCAN, the best at each charge that the defect held. A relaxation stops, often at its first step in the second functional, once it is predicted to gain under 4 meV more in the first or 8 meV in the second, and that gain is counted. One that runs out of steps may have up to 50 meV left. The size correction (after Kumagai and Oba) uses a static permittivity of 14.5 to 17.0 by axis.", "The remaining notes are on the crystal's structure and ground state.", "The gap in r²SCAN is typically 20 to 30% too narrow, by our tests."], "caution": "Some of these results are doubtful; see the notes after them.", "structure": {"cell": {"a": 5.73, "b": 8.087, "c": 5.721}, "sites": [["Sr", "4c", 0.0268, 0.25, 0.4944], ["Sn", "4a", 0, 0, 0], ["O", "4c", 0.4865, 0.25, 0.5673], ["O", "8d", 0.2178, 0.5354, 0.7174]], "relaxed_in": "r²SCAN", "starting_structure": "a measured one from the Crystallography Open Database"}, "values": {"host_band_gap_eV": 3.53, "stable_charges": [1, 0, -1], "transition_levels": [{"charges": "+1/0", "above_valence_band_eV": null, "below_conduction_band_eV": null}, {"charges": "0/-1", "above_valence_band_eV": 0.75, "below_conduction_band_eV": 2.78, "kind": "hole localised at the defect"}], "formation_energy_with_fermi_level_at_valence_band_top_eV": {"+1": 2.35, "0": 2.6, "-1": 3.35}, "formation_energy_with_fermi_level_in_mid_gap_eV": 1.59, "growth_for_these_energies": {"favours_the_defect": "most", "chemical_potentials_from_elements_at_0_K_eV": {"Li": -2.83, "Sr": -5.7}, "in_equilibrium_with": ["O₂ gas at 1000 K and 1 bar", "solid SnO₂ from the Materials Project", "solid Li₂SnO₃"]}, "unpaired_electrons": {"+1": 0, "0": 1, "-1": 0}, "capture_of_a_carrier": {"charge_before": 0, "captures": "electron", "zero_phonon_line_eV": 2.78, "relaxation_energy_eV": 0.95, "mean_phonon_energy_meV": 51, "huang_rhys_factor": 18.8, "classical_barrier_to_nonradiative_capture_eV": 0.88, "emission_peak_if_radiative_eV": 1.83, "emission_width_at_300_K_eV": 0.6}}, "ground_state": {"method": "r²SCAN", "program": "our DFT code", "energy_above_hull_meV_per_atom": 0, "magnetic_order": "none"}, "notes_on_the_results": {"notes": ["Aligned by the mean electrostatic potential, HSE06's valence-band top lies 0.82 eV below r²SCAN's, and its conduction-band bottom 0.07 eV above r²SCAN's, whose gap is 2.65 eV with the supercell's settings. These values leave out spin–orbit coupling, which hardly changes the ground state's gap. Unless it is said below, a deep level stays put while those edges move, so its depth changes by that edge's shift.", "The level (+1/0) isn't settled, since if the localised hole comes out too deep, it comes out too near the valence band. The crossing (+1/−1) doesn't depend on that, and lies 0.50 eV above the valence-band top. At the level (0/−1) the hole is localised on a single O (one with 1 Li, 2 Sn and 2 Sr neighbours). Its energy is taken from the orbital that it empties, in the distorted cell with that orbital filled, since r²SCAN would spread it out, and moves with the valence-band top from r²SCAN to HSE06.", "At a charge of −1, it has 4 O at 2.13 to 2.24 Å, where Sr had 8 O at 2.52 to 2.86 Å (of which 5 O are now 3.37 to 3.69 Å away), and lies 0.9 Å off the site. At a charge of +1, it has 4 O at 2.01 to 3.00 Å, where Sr had 8 O at 2.52 to 2.86 Å (of which 4 O are now 3.19 to 3.60 Å away), and lies 0.7 Å off the site, and one O atom has moved 1.4 Å off its site. At a charge of 0 the defect has the localised hole. 74% of its orbital is on one O. The O's 2 bonds to Sn, of 2.06 Å, lengthen by 0.11 Å, its bond to Li, of 2.24 Å, lengthens by 0.14 Å, and its 2 bonds to Sr, of 2.66 to 3.25 Å, lengthen by between 0.00 and 0.19 Å.", "At a charge of 0 the defect can capture an electron from the conduction-band bottom, which frees 2.78 eV. The atoms then move, by 2.4 amu^½ Å in mass-weighted distance, and give 0.95 eV to phonons, so the emission peaks at 1.83 eV. Of that relaxation, 0.33 eV is the correction for the cell's size, mostly for the ions' polarisation beyond it. The motion and its forces are only those within the cell. By the forces that set off that motion, the phonons' mean energy is 51 meV, and so the Huang–Rhys factor is 19. That makes the band 0.52 eV wide at half its height in the cold, and 0.60 eV at 300 K. The two states' parabolas cross 0.88 eV up, which is the classical barrier to capture without light. Any error in HSE06's gap passes into these energies. Stiff modes rule the phonons' mean energy, so the Huang–Rhys factor is a lower bound. In our tests in GaN, this method's emission peaks were 0.15 to 0.9 eV too low.", "By this method a hole also traps itself in the perfect crystal, by 0.37 eV, so no more than the rest of its depth binds it to the defect.", "These numbers aren't settled, and are only for information. Counted from the valence-band top, the runs put the level (+1/0) at 0.25 eV.", "O₂ is taken as no richer than at 1000 K and 1 bar, and all else is at 0 K. With the Fermi level less than 0.18 eV below the conduction-band bottom its energy is below zero, so it would form until it had pushed the Fermi level back.", "The charge 0 is stable by only 0.25 eV, which is within this method's error, so it may not be stable at all. Places off the site weren't searched at a charge of −1, and so small an ion may lie lower at one. This Li has no valence electron left to give once the defect's charge is −1, so at +1 the further holes are on the host's atoms, some of which may have formed a new bond. Only the nearest neighbours are listed, so longer bonds may be left out. HSE06 often makes so wide a gap too narrow, by a few tenths of an eV or, in the widest, by over 2 eV, so levels may lie further from one edge or both than is given, and one just inside the true gap may be missed. The edges' error also passes into the formation energies of charged states, and of those with a shallow or localised carrier."]}, "run_times": {"this_property": ["Our DFT code, r²SCAN single point (20 atoms, 36 k-points): 25 s on 4 vCPUs (Intel Xeon Platinum 8259CL).", "Our DFT code, HSE06 single point (20 atoms, 32 k-points): 49 s on 16 vCPUs (AMD EPYC).", "Our DFT code, r²SCAN single point with band energies (20 atoms, 64 k-points, bands at 4 k-points): 11 s on 16 vCPUs (AMD EPYC).", "Our DFT code, r²SCAN DFPT Γ-point phonons, permittivity and Born charges with their ground state (20 atoms, 72 k-points, further k-points of its own for the field's response): 73 s on 16 vCPUs (Intel Xeon).", "pydefect, finite-size charge corrections, 15 runs: 2 to 3 s each on 4 vCPUs, summing to 32 s.", "Its runs, timed or not, include those on the perfect crystal, and any on an element, but not those behind its hull of competing phases."]}}